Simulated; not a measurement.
{"formula": "Mg2CoPt9", "space_group": "P4/mmm", "property": "orbital make-up of the electronic states", "method": {"name": "r²SCAN, with Löwdin's projections of the states", "program": "our DFT code", "known_error": "In our tests on 61 crystals, our DFT code and VASP agreed within 0.05 eV on a centre and 1 point on a share nine times in ten, but another choice of orbitals often changes a share by 10 to 60% of itself, and typically moves a centre by 0.1 eV, or by 0.3 for an early metal's d and 0.7 for a metal's p."}, "notes": ["Our DFT code projects the states on free atoms' orbitals, made orthogonal by Löwdin's method, and our own script averages over energy, so counts and shares are approximate.", "A shell's centre is the mean energy of the middle 80% of its filled states, over all its element's atoms, and its marks are the means around their 10% and 90% points. Its count includes its share of the bonds, so a formally empty shell has one too.", "Energies are from the Fermi level, and states are counted down to −12 eV. A shell may have gaps between its marks, so its centre is a mean and needn't be a level. Weight in a distant band can pull a mark far out, and the centre too.", "Densities of states are of both spins, and are converged to about 5%, except beside narrow peaks and in dips. Those at the Fermi level are averaged over about 0.1 eV, so beside a steep edge they take in its tail.", "The rest of the states lies in shells that aren't named, such as most elements' outer s, or in no orbital, as between the atoms. Most metals' empty p shells aren't projected on, so their neighbours' counts and shares take in part of that weight.", "These states are calculated without spin–orbit coupling, which would split Pt 5d.", "The remaining notes are on the crystal's structure and ground state.", "r²SCAN can give a metal moments that are too large, or that the real one lacks, and can choose the wrong order."], "values": {"filled_shells": {"Co 3d": {"electrons_per_atom": 7.5, "centre_eV": -2.93, "lower_mark_eV": -5.3, "upper_mark_eV": -0.7}, "Pt 5d": {"electrons_per_atom": 9.0, "centre_eV": -3.45, "lower_mark_eV": -5.9, "upper_mark_eV": -1.1}}, "states_at_the_fermi_level_per_eV_per_atom": 0.76, "mean_states_per_eV_per_atom_in_ranges_from_the_fermi_level": {"−1.5 to 0 eV": 0.93, "−0.3 to 0 eV": 0.73, "0 to 0.3 eV": 0.81, "0 to 1.5 eV": 0.5}, "shares_at_the_fermi_level_percent": {"Pt 5d": 82, "Co 3d": 7, "the rest": 12}, "states_at_the_fermi_level_per_eV_per_atom_of_its_element": {"Co 3d": 0.6, "Pt 5d": 0.83}}, "structure": {"cell": {"a": 3.901, "c": 11.759}, "sites": [["Mg", "2g", 0, 0, 0.3324], ["Co", "1a", 0, 0, 0], ["Pt", "1c", 0.5, 0.5, 0], ["Pt", "2e", 0, 0.5, 0.5], ["Pt", "2h", 0.5, 0.5, 0.3316], ["Pt", "4i", 0, 0.5, 0.162]], "relaxed_in": "r²SCAN", "starting_structure": "a calculated one from the Alexandria database"}, "ground_state": {"method": "r²SCAN", "program": "our DFT code", "energy_above_hull_meV_per_atom": 0, "magnetic_order": "antiferromagnetic"}, "notes_on_the_results": {"notes": ["Within 1.5 eV of the Fermi level the density of states, per eV and atom and averaged over about 0.1 eV, is highest (1.54) at the lower end of that range. Within 1.5 eV of the Fermi level it is lowest (0.13) at the upper end of that range."]}, "run_times": {"this_property": ["Our DFT code, r²SCAN single point with density of states (24 atoms, 7×7×7 k-mesh, 12×12×12 k-mesh for the density of states, spin-polarised): 3.8 min on 16 vCPUs (AMD EPYC)."]}}